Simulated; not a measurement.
{"material": "amorphous Si₈₁Al₁₉ oxide", "family": "silicate glasses and oxynitrides", "design": {"base": "Si", "second": "Al", "second_percent": 19, "third": null, "third_percent": 0, "fourth": null, "fourth_percent": 0, "nitrogen": 0}, "nominal_atomic_percent": {"Al": 6.54, "O": 65.58, "Si": 27.88}, "method": "One cell of this glass, which learned potentials quenched from the melt and DFT then relaxed. One cell's values scatter about the glass's. Springs kept the hot anions from pairing. So fast a quench leaves more disorder than a real glass has, and the composition may really crystallise or unmix. VASP then calculated the cells in r²SCAN+rVV10 at one k-point, without spin. A cell counts as relaxed if no force is over 0.15 eV/Å. A learned potential proposes how the ions follow a strain or a field, and directions in which it slides are pinned. That can leave one cell's modulus a fifth too high. The moduli are Voigt's averages, an upper bound. Neighbours are counted within 1.32 times the cation's usual distance to its three nearest anions, and their means are over the cations. The mean bond length averages each kind of bond's median. The formation energy is from the elements' crystals and molecules, whose runs had their own cutoff and k-meshes, with no correction. The electrons' responses are plain r²SCAN's. The spectrum is of independent electrons on a finer mesh, with the empty bands raised by HSE06's shift. Tauc's line is fitted where α is 30,000 to 200,000 per cm, and no gap is given where it ends well below the cells' lowest transitions. The index is at 633 nm, from ε∞ in a finite field, with that spectrum's dispersion.", "check_against_measurements": {"summary": "Against measurements on dense films and bulk glasses of oxides and oxynitrides, this method's mean error, and its root-mean-square error in a change, were: density 1% low and 5% (45 cases); Young's modulus 18% low and 21% (29 cases); index 1% high and 3% (34 cases); dielectric constant κ 3% low and 37% (76 cases); Tauc gap 13% low and 23% (31 cases, and 1 with no value). Over amorphous materials of all sorts, they were 1% high and 2% for 50 bond lengths, and 1% high and 13% for 53 coordination numbers. No formation energy or thermal conductivity was compared.", "properties": {"density": {"bar": "met", "least_change_taken_as_resolved": "12%"}, "Young's modulus": {"bar": "missed, with an error in a change of 21% (23% among films), against a bar of 11% and 64% for predicting no change", "least_change_taken_as_resolved": "26%"}, "refractive index": {"bar": "missed, with an error in a change of 4.1% among films, against a bar of 3.5% and 19% for predicting no change", "least_change_taken_as_resolved": "7%"}, "dielectric constant κ": {"bar": "missed, with an error in a change of 37% (45% among films), against a bar of 15% and 90% for predicting no change", "least_change_taken_as_resolved": "57%"}, "Tauc gap": {"bar": "missed, with an error in a change of 23%, against a bar of 9% and 39% for predicting no change", "least_change_taken_as_resolved": "26%"}, "mean bond length": {"bar": "missed, with an error in a change of 2.7% among films, against a bar of 2% and 22% for predicting no change", "least_change_taken_as_resolved": "4%"}, "mean coordination number": {"bar": "missed, with an error in a change of 13% (15% among films), against a bar of 10% and 69% for predicting no change", "least_change_taken_as_resolved": "17%"}}}, "atoms_in_the_cell": {"Al": 6, "O": 63, "Si": 27}, "density_g_per_cm3": 2.315, "youngs_modulus_gpa": 78.957, "mean_coordination": 4.0, "mean_bond_length_angstrom": 1.643, "formation_energy_ev_per_atom": -3.011, "static_dielectric_constant": 4.141, "refractive_index": 1.487, "tauc_gap_ev": 7.087, "bulk_modulus_gpa": 46.914, "shear_modulus_gpa": 32.373, "electronic_dielectric_constant": 2.188, "hse06_gap_between_levels_at_gamma_ev": 6.678, "failures": [], "structure_from_the_learned_potential": {"cubic_cell_side_angstrom": 11.187, "positions_angstrom": {"Al": [[2.439, 5.953, 9.25], [0.218, 4.504, 1.487], [7.901, 5.82, 7.004], [8.039, 1.028, 4.38], [9.193, 9.511, 2.673], [10.381, 2.573, 2.98]], "O": [[9.856, 1.946, 9.974], [8.333, 8.831, 1.333], [7.299, 4.22, 6.974], [10.538, 10.675, 10.561], [1.258, 5.572, 8.031], [3.734, 5.432, 1.793], [11.019, 10.069, 5.854], [6.216, 9.424, 9.614], [1.615, 6.821, 10.445], [3.706, 0.593, 1.932], [5.313, 3.762, 8.703], [4.258, 2.585, 3.652], [8.169, 11.147, 9.51], [2.613, 0.869, 5.009], [0.142, 5.456, 5.618], [8.078, 11.091, 2.927], [8.657, 8.809, 8.502], [7.651, 6.8, 5.61], [0.798, 7.797, 6.775], [6.466, 10.746, 0.687], [3.979, 9.884, 4.572], [1.596, 10.881, 0.589], [8.291, 1.485, 0.816], [9.239, 0.707, 5.531], [5.845, 8.193, 0.744], [8.624, 5.395, 3.695], [7.832, 6.403, 0.596], [6.948, 10.382, 7.264], [3.85, 7.446, 3.578], [10.908, 5.988, 0.898], [6.166, 1.535, 2.307], [9.163, 8.204, 3.867], [6.504, 1.745, 7.599], [9.838, 6.452, 7.449], [10.186, 7.197, 9.912], [7.207, 4.165, 1.817], [10.548, 10.424, 2.069], [1.904, 5.708, 3.657], [4.558, 0.164, 6.718], [1.739, 3.827, 1.131], [4.28, 2.963, 1.055], [6.939, 7.216, 2.966], [0.363, 1.553, 3.665], [4.077, 10.03, 11.147], [7.741, 6.403, 8.658], [1.635, 8.694, 4.437], [10.258, 3.072, 1.226], [3.35, 4.563, 10.411], [8.342, 3.934, 10.758], [4.906, 3.264, 6.194], [0.442, 1.47, 6.288], [11.095, 4.21, 3.256], [2.872, 9.336, 2.198], [1.701, 3.387, 4.998], [5.874, 5.069, 10.836], [6.525, 0.821, 5.132], [4.143, 6.182, 8.839], [10.26, 0.199, 8.009], [0.279, 8.551, 0.592], [4.32, 5.078, 4.394], [8.682, 2.646, 3.553], [6.548, 3.772, 4.297], [2.335, 9.956, 6.623]], "Si": [[0.137, 10.147, 0.689], [1.302, 1.799, 4.964], [1.125, 9.118, 5.923], [4.979, 3.64, 4.643], [0.944, 4.701, 4.454], [0.167, 7.134, 11.05], [7.236, 7.677, 1.421], [6.06, 3.279, 7.358], [3.254, 4.195, 0.846], [3.392, 10.843, 5.754], [7.252, 0.559, 1.622], [9.147, 2.618, 0.054], [3.081, 8.85, 3.703], [7.762, 4.083, 3.327], [0.265, 6.294, 7.006], [3.065, 10.523, 1.138], [9.733, 0.379, 9.505], [8.128, 6.971, 4.086], [4.586, 1.892, 2.233], [6.15, 0.471, 6.653], [4.817, 4.956, 9.63], [10.497, 0.313, 6.423], [7.307, 4.911, 0.368], [5.635, 9.576, 11.114], [7.478, 9.915, 8.715], [9.086, 7.274, 8.771], [3.481, 5.919, 3.322]]}}, "structure_relaxed_by_dft": {"cubic_cell_side_angstrom": 11.141, "positions_angstrom": {"Al": [[2.433, 5.919, 9.216], [0.216, 4.474, 1.482], [7.898, 5.782, 6.99], [7.983, 1.038, 4.35], [9.158, 9.495, 2.682], [10.342, 2.53, 2.954]], "O": [[9.821, 1.94, 9.897], [8.303, 8.822, 1.336], [7.32, 4.173, 6.945], [10.465, 10.614, 10.518], [1.246, 5.538, 8.0], [3.745, 5.402, 1.785], [10.964, 10.042, 5.779], [6.174, 9.365, 9.555], [1.614, 6.788, 10.415], [3.689, 0.591, 1.929], [5.33, 3.755, 8.685], [4.228, 2.593, 3.631], [8.114, 11.104, 9.453], [2.618, 0.875, 5.005], [0.118, 5.436, 5.585], [8.038, 11.048, 2.914], [8.615, 8.756, 8.467], [7.621, 6.763, 5.605], [0.742, 7.772, 6.764], [6.42, 10.704, 0.668], [3.968, 9.843, 4.563], [1.577, 10.859, 0.566], [8.256, 1.47, 0.785], [9.175, 0.728, 5.512], [5.818, 8.15, 0.741], [8.612, 5.374, 3.689], [7.837, 6.394, 0.586], [6.927, 10.314, 7.201], [3.856, 7.423, 3.55], [10.851, 5.961, 0.914], [6.15, 1.54, 2.298], [9.135, 8.18, 3.861], [6.497, 1.718, 7.591], [9.77, 6.386, 7.434], [10.149, 7.167, 9.881], [7.184, 4.16, 1.806], [10.503, 10.42, 2.075], [1.894, 5.689, 3.622], [4.534, 0.157, 6.729], [1.737, 3.807, 1.121], [4.277, 2.942, 1.02], [6.913, 7.18, 2.958], [0.384, 1.531, 3.644], [4.041, 9.98, 11.088], [7.687, 6.353, 8.649], [1.632, 8.63, 4.427], [10.218, 3.045, 1.208], [3.341, 4.558, 10.353], [8.311, 3.927, 10.692], [4.895, 3.244, 6.19], [0.431, 1.482, 6.268], [11.045, 4.167, 3.242], [2.831, 9.308, 2.189], [1.71, 3.385, 4.984], [5.846, 5.079, 10.808], [6.468, 0.834, 5.103], [4.128, 6.176, 8.778], [10.222, 0.158, 7.965], [0.277, 8.52, 0.622], [4.301, 5.073, 4.407], [8.648, 2.628, 3.527], [6.526, 3.756, 4.281], [2.308, 9.91, 6.604]], "Si": [[0.125, 10.118, 0.691], [1.309, 1.798, 4.949], [1.101, 9.076, 5.897], [4.958, 3.63, 4.638], [0.936, 4.686, 4.427], [0.169, 7.106, 11.026], [7.218, 7.654, 1.419], [6.066, 3.256, 7.339], [3.251, 4.176, 0.83], [3.379, 10.795, 5.75], [7.218, 0.553, 1.601], [9.112, 2.605, 0.03], [3.071, 8.815, 3.686], [7.74, 4.069, 3.315], [0.245, 6.256, 6.982], [3.038, 10.489, 1.125], [9.682, 0.368, 9.451], [8.103, 6.943, 4.082], [4.568, 1.891, 2.22], [6.124, 0.462, 6.627], [4.815, 4.963, 9.581], [10.442, 0.319, 6.382], [7.288, 4.909, 0.361], [5.597, 9.527, 11.056], [7.436, 9.861, 8.662], [9.033, 7.226, 8.761], [3.479, 5.898, 3.307]]}}, "run_times": ["melt and quench on the learned potential PET-MAD-S 1.6, 2 runs (96 to 99 atoms): 3,146 to 7,463 s each on 4 vCPUs (AMD EPYC, Intel Xeon).", "r²SCAN+rVV10 relaxation in VASP, 6 runs (96 to 104 atoms): 223 to 570 s each on 16 vCPUs (AMD EPYC, Intel Xeon).", "r²SCAN response to a field in VASP, 4 runs (96 to 104 atoms): 794 to 1,587 s each on 16 vCPUs (AMD EPYC, Intel Xeon).", "r²SCAN+rVV10 force constants in VASP, 4 runs (96 to 104 atoms): 397 to 493 s each on 16 vCPUs (AMD EPYC, Intel Xeon).", "r²SCAN+rVV10 elastic constants in VASP, 6 runs (96 to 104 atoms): 778 to 1,236 s each on 16 vCPUs (AMD EPYC, Intel Xeon).", "HSE06 levels in VASP, 4 runs (96 to 104 atoms): 113 to 127 s each on 16 vCPUs (AMD EPYC, Intel Xeon).", "r²SCAN optical spectrum in VASP, 4 runs (96 to 104 atoms): 377 to 621 s each on 16 vCPUs (AMD EPYC, Intel Xeon).", "r²SCAN response to a field in VASP (again, by damped steps, as the Born charges had missed their sum rule), 3 runs (96 to 104 atoms): 963 to 1,888 s each on 16 vCPUs (AMD EPYC, Intel Xeon).", "melt and quench on the learned potential PET-MAD-S 1.6 (with VASP's single points, to correct its pressure), 4 runs (96 to 104 atoms): 5,120 to 9,640 s each on 4 vCPUs (AMD EPYC)."]}